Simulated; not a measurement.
{"formula": "Ca3Ge2P4", "space_group": "P2_1/c", "property": "Seebeck coefficient against doping and temperature", "of": {"carriers": "electrons"}, "method": {"name": "Boltzmann equation at a constant relaxation time, on HSE06's bands with spin–orbit coupling, as our own script fitted them to its levels and r²SCAN's", "program": "The DFT code and BoltzTraP2 26.3.1", "known_error": "In our tests on 16 doped crystals with gaps under 1 eV in r²SCAN, it missed 66 measured coefficients by 20 μV/K in the median, and nine in ten by under 70. Our checks add no k-points between the lines that a note describes, so a value can occasionally be off by several times what they show, above all where many bands cross near an edge, as in a supercell."}, "notes": ["Each mass is that of one parabolic band with as many electrons and the same conductivity or Seebeck coefficient.", "The values without an axis are for grains of all orientations side by side. In so low a symmetry the axes are the conductivity's principal ones, which are found anew at each doping and temperature.", "While one sign of carrier conducts, the coefficient depends on how the relaxation time changes with energy, and not on its length. The second set of values has scattering in proportion to the density of states, which in doped crystals missed measurements by more, nearly always falling short, and sometimes had the wrong sign.", "The highest power factor is sought among the dopings of 10¹⁷ to 10²¹ per cm³ that give the coefficient the carriers' own sign, and leave the Fermi level within 0.5 eV of the gap.", "Doping only moves the Fermi level in the static crystal's bands, which is crude at 10²¹ per cm³. Phonon drag and polarons are left out, and whether the crystal can be so doped or so heated isn't calculated."], "values": {"net_doping_per_cm3": [1e+18, 1e+19, 1e+20, 1e+21], "seebeck_coefficient_microvolt_per_K": {"300 K": [-519, -322, -145, -37], "600 K": [-614, -417, -226, -67], "900 K": [-663, -466, -271, -90]}, "seebeck_coefficient_with_scattering_by_density_of_states_microvolt_per_K": {"300 K": [-473, -276, -101, -27], "600 K": [-562, -365, -178, -48], "900 K": [-615, -418, -226, -64]}, "seebeck_coefficient_by_axis_microvolt_per_K": {"best conducting": {"300 K": [-513, -317, -143, -37], "600 K": [-616, -419, -231, -69], "900 K": [-670, -472, -277, -94]}, "second": {"300 K": [-529, -332, -149, -32], "600 K": [-605, -407, -210, -59], "900 K": [-645, -447, -251, -82]}, "third": {"300 K": [-518, -321, -144, null], "600 K": [-629, -432, -244, null], "900 K": [-679, -482, -287, null]}}, "conductivity_over_relaxation_time_1e18_per_ohm_m_s": {"300 K": [0.048, 0.48, 4.8, 45], "600 K": [0.047, 0.47, 4.6, 43], "900 K": [0.045, 0.45, 4.5, 40]}, "conductivity_over_relaxation_time_by_axis_1e18_per_ohm_m_s": {"best conducting": {"300 K": [0.081, 0.8, 7.7, 79], "600 K": [0.076, 0.76, 7.6, 76], "900 K": [0.075, 0.75, 7.5, 72]}, "second": {"300 K": [0.047, 0.48, 4.9, 32], "600 K": [0.047, 0.47, 4.5, 32], "900 K": [0.042, 0.42, 4.1, 30]}, "third": {"300 K": [0.017, 0.17, 1.6, null], "600 K": [0.017, 0.17, 1.7, null], "900 K": [0.018, 0.18, 1.8, null]}}, "undoped_seebeck_coefficient_microvolt_per_K": {"600 K": -155, "900 K": -183}, "undoped_seebeck_coefficient_with_scattering_by_density_of_states_microvolt_per_K": {"600 K": 437, "900 K": 216}, "undoped_seebeck_coefficient_by_axis_microvolt_per_K": {"best conducting": {"600 K": -440, "900 K": -413}, "second": {"600 K": -335, "900 K": -194}, "third": {"600 K": 577, "900 K": null}}, "undoped_conductivity_over_relaxation_time_1e18_per_ohm_m_s": {"600 K": 9.9e-06, "900 K": 0.0015}, "undoped_conductivity_over_relaxation_time_by_axis_1e18_per_ohm_m_s": {"best conducting": {"600 K": 1.3e-05, "900 K": 0.002}, "second": {"600 K": 8.7e-06, "900 K": 0.0013}, "third": {"600 K": 7.4e-06, "900 K": 0.001}}, "undoped_carriers_of_each_sign_per_cm3": {"600 K": 110000000000000.0, "900 K": 1.9e+16}, "fermi_level_above_the_conduction_band_bottom_eV": {"300 K": [-0.09, -0.03, 0.05, 0.27], "600 K": [-0.24, -0.12, 0.01, 0.26], "900 K": [-0.41, -0.23, -0.04, 0.25]}, "conductivity_mass_in_electron_masses": {"300 K": [0.58, 0.58, 0.59, 0.63], "600 K": [0.6, 0.6, 0.61, 0.66], "900 K": [0.62, 0.62, 0.63, 0.7]}, "seebeck_mass_in_electron_masses": {"300 K": [1.2, 1.2, 1.3, 1.2], "600 K": [1.3, 1.3, 1.3, 1.1], "900 K": [1.2, 1.2, 1.2, 1.1]}, "highest_power_factor_over_relaxation_time_1e10_W_per_m_K2_s": {"300 K": 10, "600 K": 29, "900 K": 44}, "doping_at_that_power_factor_per_cm3": {"300 K": 2e+20, "600 K": 3e+20, "900 K": 4e+20}, "seebeck_coefficient_at_that_power_factor_microvolt_per_K": {"300 K": -109, "600 K": -139, "900 K": -160}, "gap_of_these_bands_eV": 1.37}, "structure": {"cell": {"a": 7.127, "b": 17.474, "c": 7.056, "beta": 111.73}, "sites": [["Ca", "4e", 0.2157, 0.1831, 0.0117], ["Ca", "4e", 0.2571, 0.0607, 0.5115], ["Ca", "4e", 0.2622, 0.5596, 0.5043], ["Ge", "4e", 0.2092, 0.6259, 0.0303], ["Ge", "4e", 0.3187, 0.742, 0.9158], ["P", "4e", 0.0049, 0.5592, 0.7502], ["P", "4e", 0.0367, 0.6852, 0.224], ["P", "4e", 0.4905, 0.1974, 0.7731], ["P", "4e", 0.4998, 0.5661, 0.2448]], "relaxed_in": "r²SCAN", "starting_structure": "a measured one from the Crystallography Open Database"}, "ground_state": {"method": "r²SCAN", "program": "dft", "energy_above_hull_meV_per_atom": 0, "magnetic_order": "none"}, "notes_on_the_results": {"notes": ["The bands are r²SCAN's, corrected by a fit to HSE06's own levels at 35 k-points. Near the edges the fit misses a point that is left out of it by about 2 meV, on average.", "The bands have a gap of 1.37 eV, against a gap of 1.00 eV in r²SCAN with spin–orbit coupling.", "The sums count the calculated bands' states within 1.2 eV of the band edges, with BoltzTraP2's limit on the Fermi function's argument (fd._FD_XMAX) set to 60. For the second set, our script finds the mean squared velocity at each energy in bins of 0.005 meV, on up to eight randomly shifted k-meshes.", "BoltzTraP2 interpolated the bands from 837 k-points that symmetry leaves distinct, and misses further points near the edges by about 2 meV. The crystal's lattice planes lie up to 17.5 Å apart, so each k-point near a band edge was put on a line of 16 across the zone, at right angles to those planes. As a check, the sums were repeated with lines of half as many, and with a Fourier series that is smoother from one line to the next, each time with other random shifts. That changes the given tables of Seebeck coefficients and conductivities by 5% or less, with a coefficient's size taken as at least 86 μV/K and at most 500. Any that it changes by over 5%, or doesn't give, is null, as is an axis's coefficient wherever its conductivity is. So is any mass or power factor that rests on one, or itself changes by over 10%, or whose best doping isn't settled.", "The undoped values hang on the gap, and the coefficient above all on the assumption that electrons and holes have the same relaxation time. At 600 and 900 K the two sets disagree even in its sign, so the bands alone don't settle it. At 600 and 900 K they hold only for a perfect crystal, since a real one's defects can outnumber so few carriers. At 300 K so few carriers cross the gap that they aren't given.", "The remaining notes are on the crystal's structure and ground state.", "At its size, the gap in r²SCAN is typically 20 to 40% too narrow, by our tests, and can be under half the real one."]}, "run_times": {"this_property": ["r²SCAN+SOC single point with band energies, 10 runs (36 atoms, 12 k-points): from 52 s (bands at 5 k-points) to 4.0 min (bands at 48 k-points) on 16 vCPUs (Intel Xeon), summing to 27 min.", "Gaussian-process model of a hybrid's correction to the bands, 3 runs: 2 to 3 s each on 4 vCPUs (Intel Xeon), summing to 7 s.", "HSE06+SOC single point with band energies, 5 runs (36 atoms, 9 k-points, bands at 6 k-points, light settings): 15 to 19 min each on 8 vCPUs (Intel Xeon), summing to 84 min.", "r²SCAN+SOC single point with band energies, 11 runs (36 atoms, 12 k-points): from 2.5 min (bands at 48 k-points) to 11 min (bands at 49 k-points) on 16 vCPUs (Intel Xeon), summing to 62 min.", "BoltzTraP2, band interpolation and Boltzmann transport, 3 runs (36 atoms, 22 bands): from 11 s (434 irreducible k-points) to 32 s (837 irreducible k-points) on 4 vCPUs (AMD EPYC), summing to 69 s.", "Together these used 35 vCPU-hours."]}}